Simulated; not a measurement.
{"series": "XPS lines: OH on the dangling bonds in a stack of nitrided SiO₂ on Si(001)", "what_changes": "the site. The atom with the hole differs too, as each member says", "about": "These values are gathered from the members' own records, and the series may have further members that aren't given here. A pair of members is compared in the methods that have both. The methods disagree on it if two put it in opposite orders, each by more than any stated margin, and it's otherwise too close to tell if one is within that margin. Signs are counted likewise. A percentage is null where the mean size is within the margin. Agreement between methods doesn't show that they're right.", "quantities": [{"quantity": "the change that the defect makes in an atom's O 1s binding energy, in eV, with the defect in charge 0", "methods_and_checks": ["XPS binding energies by ΔSCF in VASP 6.6.1, with plane waves to 420 eV and PAW potentials, in the screened hybrid HSE06, the meta-GGA r²SCAN and the GGA PBEsol, each self-consistent. A binding energy is the total energy with one core electron taken from one atom, less the ground state's, with the atoms held. The valence electrons relax about the hole. The hole is spherical and has no spin, and the other core electrons are frozen, so there are no multiplets, spin–orbit splittings, satellites or widths. The structures were relaxed beforehand in our DFT code's HSE06. The runs have the one k-point (¼, ¼, ¼). The electron leaves the cell, and the hole's periodic images are removed by this study's own solution of Komsa and Pasquarello's model, with the layers' calculated optical permittivities. That leaves a lone hole at its nearest interface, with the thick layer on each side going on for ever, and with any layer of under 8.5 Å between them as it is. No layer has free carriers. The defect has the lowest form that a search found near its site, from starts that were built by rule or proposed by learned potentials. It's named as it was built, and its bonds show what it became. Only a few of the added and near atoms have a hole. Most near ones were picked for a bond to an added atom or for the largest change of their potential in our DFT code, so they aren't typical. Each charge has the spin that a search for lower electronic states found in our DFT code, and keeps it with the hole. Of the charges that stayed at the defect, those given are up to three that HSE06 has lowest as the Fermi level crosses the gap of Si, with the one at its top, and the neutral one of a bare O vacancy. None under −4 was tried, and those over +4 only for some impurities and added protons. The defect's own images are removed by that model too, with static permittivities, and its cell is lined up with the clean stack at the far atoms. Each binding energy is calculated as a difference from the same line in a gas, and put on an absolute scale by the measured O 1s at 539.9 eV in H₂O (as given in Huang, J. Chem. Theory Comput., 20, 7990, 2024). A shift uses no measured value. The valence edge of Si is its bulk's, at the layer's middle in the clean stack, in each functional's own bands, and a crystal's includes spin–orbit coupling. Its distance from this cell's last filled level is our DFT code's, with r²SCAN's for PBEsol. A measurement from the Fermi level is higher by that level's height over the edge. Against measurements, this study's HSE06 values (r²SCAN's at metals) were off on average by 0.32 eV (28.4%) in 55 shifts of atoms at interfaces or defects (with the right sign in 50 of the 51 of 0.3 eV or more), 0.33 eV (12.1%) in 16 shifts between layers (with the right sign in 16 of the 16 of 0.3 eV or more) and 0.42 eV (42% of a typical shift of 1 eV) in 38 lines counted from another element's or from a metal's Fermi level. Our marks are 25% with nine right signs in ten for each of the first two groups, and 0.5 eV for the third. By those, the first misses. Without GeO₂'s values, whose miss led us to change Ge's PAW file, the first group was 0.29 eV (26.6%) off, and the first misses. 49 more measured values have no calculated one. A measured peak's assignment to a bonding is itself often inferred, and some were measured on another shell, as Ga's and Ge's 3d. Of the shifts in the first two groups, O's 12 were 0.50 eV (32.1%) off. As a test of the frozen core, HSE06's shifts between gas molecules were set against all-electron ΔSCF in PySCF: O 1s was, on average over 15 shifts, 0.02 eV (1%) off. Each value is one atom's, in one small model, and atoms of one bonding differ by a few tenths of an eV in a glass. The core is frozen but for the hole."], "members": [{"member": "a dangling bond on Si, backed by three O, with OH (built at H148), 5.4 Å into the amorphous SiO₂ from interface 2: O211, 2.8 Å from the defect's centre, with bonds to two Si", "HSE06": 0.35, "r²SCAN": 0.35, "PBEsol": 0.35}, {"member": "a dangling bond on Si, backed by three Si, with OH (built at H133), 0.1 Å into the Si from interface 1: O218, 2.8 Å from the defect's centre, with bonds to two Si", "HSE06": 0.32, "r²SCAN": 0.33, "PBEsol": 0.33}], "agreement": {"margin": 0.1, "all methods": {"on_each_member's_sign": {"agree": 2, "disagree": 0}, "on_each_pair's_order": {"agree": 0, "disagree": 0, "too_close_to_tell": 1}}, "r²SCAN against HSE06": {"on_each_member's_sign": {"agree": 2, "disagree": 0}, "on_each_pair's_order": {"agree": 0, "disagree": 0, "too_close_to_tell": 1}, "mean_difference": 0.005, "mean_absolute_difference_as_percent_of_the_mean_size": 1.5, "mean_absolute_difference_in_changes_between_members_as_percent_of_their_mean_size": null}, "PBEsol against HSE06": {"on_each_member's_sign": {"agree": 2, "disagree": 0}, "on_each_pair's_order": {"agree": 0, "disagree": 0, "too_close_to_tell": 1}, "mean_difference": 0.005, "mean_absolute_difference_as_percent_of_the_mean_size": 1.5, "mean_absolute_difference_in_changes_between_members_as_percent_of_their_mean_size": null}}}, {"quantity": "the added atom's O 1s binding energy from the valence edge of Si, in eV, with the defect in charge 0", "methods_and_checks": ["XPS binding energies by ΔSCF in VASP 6.6.1, with plane waves to 420 eV and PAW potentials, in the screened hybrid HSE06, the meta-GGA r²SCAN and the GGA PBEsol, each self-consistent. A binding energy is the total energy with one core electron taken from one atom, less the ground state's, with the atoms held. The valence electrons relax about the hole. The hole is spherical and has no spin, and the other core electrons are frozen, so there are no multiplets, spin–orbit splittings, satellites or widths. The structures were relaxed beforehand in our DFT code's HSE06. The runs have the one k-point (¼, ¼, ¼). The electron leaves the cell, and the hole's periodic images are removed by this study's own solution of Komsa and Pasquarello's model, with the layers' calculated optical permittivities. That leaves a lone hole at its nearest interface, with the thick layer on each side going on for ever, and with any layer of under 8.5 Å between them as it is. No layer has free carriers. The defect has the lowest form that a search found near its site, from starts that were built by rule or proposed by learned potentials. It's named as it was built, and its bonds show what it became. Only a few of the added and near atoms have a hole. Most near ones were picked for a bond to an added atom or for the largest change of their potential in our DFT code, so they aren't typical. Each charge has the spin that a search for lower electronic states found in our DFT code, and keeps it with the hole. Of the charges that stayed at the defect, those given are up to three that HSE06 has lowest as the Fermi level crosses the gap of Si, with the one at its top, and the neutral one of a bare O vacancy. None under −4 was tried, and those over +4 only for some impurities and added protons. The defect's own images are removed by that model too, with static permittivities, and its cell is lined up with the clean stack at the far atoms. Each binding energy is calculated as a difference from the same line in a gas, and put on an absolute scale by the measured O 1s at 539.9 eV in H₂O (as given in Huang, J. Chem. Theory Comput., 20, 7990, 2024). A shift uses no measured value. The valence edge of Si is its bulk's, at the layer's middle in the clean stack, in each functional's own bands, and a crystal's includes spin–orbit coupling. Its distance from this cell's last filled level is our DFT code's, with r²SCAN's for PBEsol. A measurement from the Fermi level is higher by that level's height over the edge. Against measurements, this study's HSE06 values (r²SCAN's at metals) were off on average by 0.32 eV (28.4%) in 55 shifts of atoms at interfaces or defects (with the right sign in 50 of the 51 of 0.3 eV or more), 0.33 eV (12.1%) in 16 shifts between layers (with the right sign in 16 of the 16 of 0.3 eV or more) and 0.42 eV (42% of a typical shift of 1 eV) in 38 lines counted from another element's or from a metal's Fermi level. Our marks are 25% with nine right signs in ten for each of the first two groups, and 0.5 eV for the third. By those, the first misses. Without GeO₂'s values, whose miss led us to change Ge's PAW file, the first group was 0.29 eV (26.6%) off, and the first misses. 49 more measured values have no calculated one. A measured peak's assignment to a bonding is itself often inferred, and some were measured on another shell, as Ga's and Ge's 3d. Of the shifts in the first two groups, O's 12 were 0.50 eV (32.1%) off. As a test of the frozen core, HSE06's shifts between gas molecules were set against all-electron ΔSCF in PySCF: O 1s was, on average over 15 shifts, 0.02 eV (1%) off. Each value is one atom's, in one small model, and atoms of one bonding differ by a few tenths of an eV in a glass. The core is frozen but for the hole."], "members": [{"member": "a dangling bond on Si, backed by three O, with OH (built at H148), 5.4 Å into the amorphous SiO₂ from interface 2: O263, added, with bonds to one H and one Si", "HSE06": 532.08, "r²SCAN": 532.42, "PBEsol": 532.5}, {"member": "a dangling bond on Si, backed by three Si, with OH (built at H133), 0.1 Å into the Si from interface 1: O263, added, with bonds to one H and one Si", "HSE06": 531.11, "r²SCAN": 531.43, "PBEsol": 531.56}], "agreement": {"margin": 0.1, "all methods": {"on_each_member's_sign": {"agree": 2, "disagree": 0}, "on_each_pair's_order": {"agree": 1, "disagree": 0}}, "r²SCAN against HSE06": {"on_each_member's_sign": {"agree": 2, "disagree": 0}, "on_each_pair's_order": {"agree": 1, "disagree": 0}, "mean_difference": 0.33, "mean_absolute_difference_as_percent_of_the_mean_size": 0.1, "mean_absolute_difference_in_changes_between_members_as_percent_of_their_mean_size": 2.1}, "PBEsol against HSE06": {"on_each_member's_sign": {"agree": 2, "disagree": 0}, "on_each_pair's_order": {"agree": 1, "disagree": 0}, "mean_difference": 0.435, "mean_absolute_difference_as_percent_of_the_mean_size": 0.1, "mean_absolute_difference_in_changes_between_members_as_percent_of_their_mean_size": 3.1}}}, {"quantity": "the change that the defect makes in an atom's Si 2p binding energy, in eV, with the defect in charge 0", "methods_and_checks": ["XPS binding energies by ΔSCF in VASP 6.6.1, with plane waves to 420 eV and PAW potentials, in the screened hybrid HSE06, the meta-GGA r²SCAN and the GGA PBEsol, each self-consistent. A binding energy is the total energy with one core electron taken from one atom, less the ground state's, with the atoms held. The valence electrons relax about the hole. The hole is spherical and has no spin, and the other core electrons are frozen, so there are no multiplets, spin–orbit splittings, satellites or widths. The structures were relaxed beforehand in our DFT code's HSE06. The runs have the one k-point (¼, ¼, ¼). The electron leaves the cell, and the hole's periodic images are removed by this study's own solution of Komsa and Pasquarello's model, with the layers' calculated optical permittivities. That leaves a lone hole at its nearest interface, with the thick layer on each side going on for ever, and with any layer of under 8.5 Å between them as it is. No layer has free carriers. The defect has the lowest form that a search found near its site, from starts that were built by rule or proposed by learned potentials. It's named as it was built, and its bonds show what it became. Only a few of the added and near atoms have a hole. Most near ones were picked for a bond to an added atom or for the largest change of their potential in our DFT code, so they aren't typical. Each charge has the spin that a search for lower electronic states found in our DFT code, and keeps it with the hole. Of the charges that stayed at the defect, those given are up to three that HSE06 has lowest as the Fermi level crosses the gap of Si, with the one at its top, and the neutral one of a bare O vacancy. None under −4 was tried, and those over +4 only for some impurities and added protons. The defect's own images are removed by that model too, with static permittivities, and its cell is lined up with the clean stack at the far atoms. Each binding energy is calculated as a difference from the same line in a gas, and put on an absolute scale by the measured Si 2p at 107.3 eV in SiH₄ (as given in Ozaki, arXiv:1607.05544, 2016). A shift uses no measured value. The valence edge of Si is its bulk's, at the layer's middle in the clean stack, in each functional's own bands, and a crystal's includes spin–orbit coupling. Its distance from this cell's last filled level is our DFT code's, with r²SCAN's for PBEsol. A measurement from the Fermi level is higher by that level's height over the edge. Against measurements, this study's HSE06 values (r²SCAN's at metals) were off on average by 0.32 eV (28.4%) in 55 shifts of atoms at interfaces or defects (with the right sign in 50 of the 51 of 0.3 eV or more), 0.33 eV (12.1%) in 16 shifts between layers (with the right sign in 16 of the 16 of 0.3 eV or more) and 0.42 eV (42% of a typical shift of 1 eV) in 38 lines counted from another element's or from a metal's Fermi level. Our marks are 25% with nine right signs in ten for each of the first two groups, and 0.5 eV for the third. By those, the first misses. Without GeO₂'s values, whose miss led us to change Ge's PAW file, the first group was 0.29 eV (26.6%) off, and the first misses. 49 more measured values have no calculated one. A measured peak's assignment to a bonding is itself often inferred, and some were measured on another shell, as Ga's and Ge's 3d. Of the shifts in the first two groups, Si's 36 were 0.20 eV (10.8%) off. As a test of the frozen core, HSE06's shifts between gas molecules were set against all-electron ΔSCF in PySCF: Si 2p was, on average over 5 shifts, 0.26 eV (12%) too large. Each value is one atom's, in one small model, and atoms of one bonding differ by a few tenths of an eV in a glass. The core is frozen but for the hole."], "members": [{"member": "a dangling bond on Si, backed by three O, with OH (built at H148), 5.4 Å into the amorphous SiO₂ from interface 2: Si147, bonded to the added O, with bonds to four O", "HSE06": 0.43, "r²SCAN": 0.44, "PBEsol": 0.39}, {"member": "a dangling bond on Si, backed by three Si, with OH (built at H133), 0.1 Å into the Si from interface 1: Si124, bonded to the added O, with bonds to three Si and one O", "HSE06": 0.64, "r²SCAN": 0.64, "PBEsol": 0.59}], "agreement": {"margin": 0.1, "all methods": {"on_each_member's_sign": {"agree": 2, "disagree": 0}, "on_each_pair's_order": {"agree": 1, "disagree": 0}}, "r²SCAN against HSE06": {"on_each_member's_sign": {"agree": 2, "disagree": 0}, "on_each_pair's_order": {"agree": 1, "disagree": 0}, "mean_difference": 0.005, "mean_absolute_difference_as_percent_of_the_mean_size": 0.9, "mean_absolute_difference_in_changes_between_members_as_percent_of_their_mean_size": 4.8}, "PBEsol against HSE06": {"on_each_member's_sign": {"agree": 2, "disagree": 0}, "on_each_pair's_order": {"agree": 1, "disagree": 0}, "mean_difference": -0.045, "mean_absolute_difference_as_percent_of_the_mean_size": 8.4, "mean_absolute_difference_in_changes_between_members_as_percent_of_their_mean_size": 4.8}}}]}